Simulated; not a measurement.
{"formula": "Pd2Pt5In", "space_group": "Pbam", "property": "relaxed structure and formation energy", "method": {"name": "r²SCAN", "program": "our DFT code", "known_error": "On alloys and other crystals with few anions or none in our tests, it missed measured formation enthalpies by 0.05 eV per atom and volumes by 1.5% on average. Its competing phases and elements may have used any of our builds. Put on one zero, their energies agreed within 0.13 meV per atom in nine of ten, but about one magnetic run in fifty ended in another state."}, "notes": ["A learned potential took the relaxation's first steps, and DFT finished it. No distortion of lower symmetry was looked for, except any that an order of spins or orbitals brings, so the crystal may be unstable against one.", "The values with spin–orbit coupling rest on a further run, with no atom moved. All the others leave it out. In our tests on six compounds, our DFT code and VASP differed by 0.01 eV per atom on average in the coupling's effect on the formation energy.", "The hull is built from a list of measured and predicted phases of these elements, in the same method. Most of those were relaxed by a learned potential and then loosely by DFT, which in a few left the potential's cell as it was.", "In our tests the cohesive energies of 22 transition metals missed by 0.4 eV per atom on average, and a compound carries its elements' errors in proportion.", "The states at the Fermi level are averaged over about 0.1 eV.", "A label such as Pt1 counts that element's sites, in the structure's order.", "The formation energy is relative to fcc Pd (ferromagnetic in r²SCAN, unlike the real metal; the moments lower that metal by about 10 meV per Pd atom), fcc Pt and tetragonal In.", "Our list of phases has no other structure of this formula, so none was compared."], "values": {"formation_energy_eV_per_atom": -0.241, "energy_above_hull_meV_per_atom": 17, "cohesive_energy_eV_per_atom": 5.12, "band_gap_eV": 0.0, "states_at_fermi_level_per_eV_per_atom": 1.15, "unenhanced_sommerfeld_coefficient_mJ_per_K2_per_mol_of_atoms": 2.71, "density_g_per_cm3": 17.31, "volume_Å3_per_atom": 15.62, "magnetic_order": "none", "formation_energy_with_spin_orbit_eV_per_atom": -0.231, "band_gap_with_spin_orbit_eV": 0.0, "states_at_fermi_level_with_spin_orbit_per_eV_per_atom": 1.03, "dimensions_of_bonding": 3, "is_polar": false, "nearest_neighbours_Å": {"Pd–In": 2.76, "Pd–Pt": 2.77, "Pt–Pt": 2.77}, "neighbours": {"Pd": "2 In at 2.76 Å and 10 Pt at 2.77 to 2.84 Å [cuboctahedron]", "Pt1": "6 Pt (4 at 2.79 and 2 at 2.82 Å), 2 In at 2.80 Å and 4 Pd at 2.82 Å [cuboctahedron]", "Pt2": "4 Pd at 2.77 to 2.84 Å, 6 Pt (2 at 2.77 and 4 at 2.79 Å) and 2 In at 2.88 Å [cuboctahedron]", "Pt3": "7 Pt at 2.77 to 2.82 Å, 1 In at 2.80 Å and 4 Pd (2 at 2.81 and 2 at 2.83 Å) [cuboctahedron]", "In": "4 Pd at 2.76 Å and 8 Pt (4 at 2.80 and 4 at 2.88 Å) [cuboctahedron]"}, "shortest_distances_of_other_pairs_Å": {"Pd–Pd": 3.84, "In–In": 3.97}, "lowest_mixture_of_other_formulas": [{"formula": "Pd2Pt6In", "space_group": "P4_2/mnm", "share_of_atoms": 0.75, "formation_energy_eV_per_atom": -0.23, "structure_is_by_analogy": true}, {"formula": "Pd2Pt3In", "space_group": "Fddd", "share_of_atoms": 0.25, "formation_energy_eV_per_atom": -0.342, "structure_is_by_analogy": true}], "energy_above_that_mixture_meV_per_atom": 17}, "structure": {"cell": {"a": 5.596, "b": 11.242, "c": 3.974}, "sites": [["Pd", "4g", 0.2391, 0.3777, 0], ["Pt", "2b", 0, 0, 0.5], ["Pt", "4g", 0.234, 0.1296, 0], ["Pt", "4h", 0.0165, 0.7489, 0.5], ["In", "2d", 0, 0.5, 0.5]], "relaxed_in": "r²SCAN", "before_relaxation": {"source": "a calculated one from the Alexandria database", "space_group": "Pbam", "cell": {"a": 5.683, "b": 11.38, "c": 3.964}, "sites": [["Pd", "4g", 0.2419, 0.3775, 0], ["Pt", "2b", 0, 0, 0.5], ["Pt", "4g", 0.2347, 0.13, 0], ["Pt", "4h", 0.0133, 0.7481, 0.5], ["In", "2d", 0, 0.5, 0.5]]}}, "notes_on_the_results": {"notes": ["The relaxed crystal is itself among the listed phases, one from Alexandria.", "No lower state came from starting with parallel or opposed spins. The first, coarse run had moments, which died in the relaxation."]}, "run_times": {"relaxation_and_ground_state": ["The learned potential PET-MAD, first guess at the structure, which DFT may not use (16 atoms): 12 s on 4 vCPUs (AMD EPYC).", "Our DFT code, r²SCAN single point, 3 runs (16 atoms): from 16 s (32 k-points, spin-polarised) to 22 s (140 k-points, light settings) on 4 vCPUs, summing to 58 s.", "Our DFT code, r²SCAN single point, 18 runs: from 9 s (16 atoms, 140 k-points, spin-polarised, light settings) to 60 s (32 atoms, 80 k-points, spin-polarised, light settings) on 16 vCPUs, summing to 6.1 min.", "Our DFT code, r²SCAN relaxation, 2 runs (16 atoms, 180 k-points, spin-polarised, 5 steps): 37 to 42 s each on 16 vCPUs (Intel Xeon).", "Our DFT code, r²SCAN single point with band energies (16 atoms, 180 k-points, bands at 179 k-points): 32 s on 16 vCPUs (Intel Xeon).", "Our DFT code, r²SCAN single point with density of states (16 atoms, 72 k-points, 576-point k-mesh for the density of states): 21 s on 16 vCPUs (Intel Xeon).", "Our DFT code, r²SCAN+SOC single point with density of states (16 atoms, 72 k-points, 576-point k-mesh for the density of states): 39 s on 16 vCPUs (AMD EPYC).", "Together these used 2.5 vCPU-hours."]}}